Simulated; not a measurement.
{"material": "amorphous SiO₂/largely crystalline HfO₂ with an oxide layer of 50% Nd and 50% U, at 3.6×10¹⁴ cations/cm²", "family": "thinner and thicker dipole layers between amorphous silica and largely crystalline hafnia", "design": {"dopant": "U", "codopant": "Nd", "share": 50, "cations": 4}, "added_cations_1e14_per_cm2": {"Nd": 1.81, "U": 1.81}, "method": "Learned potentials made this structure. NEP89 quenched the two films, and PET-MAD relaxed them, and then, with every mass set to 25 u, melted the middle of the stack at 5000 K, held it at 3200 K for 4.5 ps, cooled it to 1400 K in 9 ps and then to 100 K, and relaxed it. r²SCAN in our DFT code at 500 eV (PAW, Γ point, dipole correction) then relaxed it for up to 12 steps, towards 0.12 eV/Å. Atoms tagged 0 stayed where the potentials put them, and those tagged 2 moved as one body. The undoped stacks' and crystalline oxides' values were calculated beforehand in our DFT code, with the same PAW files. A threshold shift is the vacuum step of a blank, which is the same stack with a layer of HfO₂, less this stack's. The learned potential is poor for open 4f shells, so it melted La in place of Nd, and only the DFT relaxation tells the two apart. There Nd is trivalent, with its 4f electrons held in the core, so their levels are left out of the gap. The blank's layer has as many cations as this one. What HSE06 adds to the blank is taken from a blank with eight. No cell was tested for whether bonds still join the silica to the hafnia.", "check_against_measurements": "At this dose the method failed its check. With La, Al and Y, mean shifts from the blank were 0.165 V off, where predicting no shift gives 0.166, though the three came out in the measured order. From the stack with no layer, which wasn't the check's zero, they were 0.05 V off. The measured values were interpolated or scaled from other doses, and the other elements and quantities are unchecked at this one. No measured shift was compared for Nd. No measured shift was compared for U.", "limits": "There is no silicon channel, gate metal or fixed charge, and the layer was put at the interface by hand. The potentials have no explicit long-range electrostatics. PET-MAD's energies favour large dipoles more than r²SCAN's do, so it probably exaggerates differences between layers. The slab's free faces can set its gap. The melt's height is fixed by an assumed volume for each oxide, which the added thickness mostly repeats.", "note": "This is one small glass. Its step scatters from glass to glass by 0.6 to 1.2 V, depending on the layer, so only the mean of many is a prediction. A state's shares are as our DFT code divides it among the atoms, and another division would give other shares.", "caution": "Some of these results are doubtful; see the notes after them.", "zero_of_the_shifts": "The blank only adds HfO₂ to HfO₂, which should shift nothing, yet its vacuum step lies 0.21 ± 0.05 V from that of the stack with no layer, for an unknown cause. So the zero of these shifts is unsure by about that much, and those from the blank were mostly more negative than the measured ones.", "threshold_shift_of_all_cells_V": {"mean": -0.228, "standard_error": 0.063, "cells": 125, "mean_from_the_stack_with_no_layer": -0.016}, "r2SCAN": {"vacuum_step_hafnia_less_silica_eV": -2.243, "slab_gap_eV": 1.29, "highest_filled_state_shares": {"O": 0.95, "Si": 0.03, "Hf": 0.01, "U": 0.0, "Nd": 0.01}, "lowest_empty_state_shares": {"O": 0.13, "Si": 0.0, "Hf": 0.01, "U": 0.86, "Nd": 0.0}, "threshold_shift_V": 0.972, "largest_force_left_eV_per_angstrom": 0.075, "dopants": {"Nd": {"effective_coordination_number": 4.21, "oxygen_bond_angstrom": 2.348, "share_of_its_oxygens_on_Si": 0.88, "share_of_its_oxygens_on_Hf": 0.38}, "U": {"effective_coordination_number": 4.89, "oxygen_bond_angstrom": 2.044, "share_of_its_oxygens_on_Si": 0.18, "share_of_its_oxygens_on_Hf": 0.91}}, "Si_O_Si_bridges": 40, "oxygens_on_one_Si": 16, "O_O_bonds": 0}, "structure_from_the_learned_potentials": {"cell_angstrom": [10.5, 10.5, 28.0], "elements": "O Si O O O Si Si Si Si O O Si O O O O Si O O O O O O Si O Si O O O O O Si O O O O Si O O Si O O Si O Si Si O O O Si Si Si Si O Si Si O Si O O O Si Si O O O O O O O O O O Hf O O O Hf Hf Hf O O O Hf O O O O Hf Hf Hf Hf O Hf Hf O O O O O Hf Hf O O O Hf Hf Hf O O O O O O O Hf O O O O O O O Hf O O Hf Hf Hf O O Hf O O O O Hf O O O O O O Hf O U O O O O Nd O O U O Nd O", "tags": "1001110111111100000110001101011101111010101110000101000111010000011100012222111221212111111121221122212122212222111211122112121221112211221122121111111111111", "positions_angstrom": [[4.413, 0.729, 11.82], [4.524, 10.298, 5.786], [1.972, 4.996, 6.332], [3.187, 10.367, 9.762], [4.599, 5.094, 10.568], [5.372, 1.885, 11.261], [3.104, 3.962, 6.902], [0.331, 5.417, 15.55], [6.179, 7.894, 10.439], [0.59, 8.216, 10.559], [9.648, 6.382, 15.001], [2.939, 0.282, 11.314], [1.914, 1.492, 11.458], [10.013, 4.651, 12.536], [4.598, 0.019, 7.424], [3.506, 0.895, 5.123], [0.924, 6.164, 6.797], [7.426, 4.479, 6.179], [9.435, 8.549, 8.496], [2.664, 3.085, 15.073], [7.256, 8.925, 11.144], [1.912, 10.171, 6.727], [0.801, 6.593, 8.366], [9.848, 1.529, 6.13], [5.563, 6.466, 15.331], [8.387, 4.637, 12.542], [3.828, 8.836, 5.562], [3.553, 6.522, 16.746], [4.62, 3.964, 6.235], [0.356, 9.628, 13.517], [5.079, 7.352, 11.528], [10.367, 7.508, 9.346], [3.237, 8.404, 8.08], [5.475, 2.966, 12.464], [7.804, 6.063, 13.066], [6.422, 1.323, 14.324], [1.978, 9.638, 13.798], [7.57, 10.186, 7.379], [0.996, 6.209, 16.827], [2.565, 8.672, 6.606], [8.737, 0.191, 12.447], [9.697, 3.078, 6.537], [9.826, 0.41, 13.64], [7.855, 4.45, 10.996], [6.269, 2.869, 13.874], [2.15, 1.126, 6.006], [9.974, 0.565, 7.443], [9.91, 5.659, 6.413], [6.497, 2.114, 6.766], [4.667, 4.141, 9.307], [7.138, 0.727, 6.196], [7.863, 10.45, 11.099], [8.919, 4.444, 6.885], [8.658, 4.427, 8.503], [4.135, 9.626, 8.709], [8.142, 5.446, 9.744], [5.416, 8.882, 9.382], [4.057, 6.07, 11.758], [6.092, 4.233, 8.381], [2.612, 9.491, 12.309], [2.488, 2.455, 6.902], [8.942, 10.105, 8.261], [6.124, 3.7, 6.838], [1.508, 7.546, 6.123], [8.492, 1.073, 5.351], [6.952, 6.623, 9.692], [8.753, 0.165, 9.763], [9.441, 6.37, 10.122], [3.309, 4.565, 8.367], [6.03, 0.002, 5.25], [0.724, 1.404, 5.273], [4.749, 2.623, 9.932], [3.73, 2.844, 21.059], [5.48, 3.96, 21.341], [0.233, 5.37, 20.859], [5.473, 5.331, 22.81], [3.93, 4.028, 17.122], [7.058, 0.038, 18.736], [7.215, 5.465, 18.637], [7.233, 1.377, 22.45], [7.23, 0.121, 20.868], [8.856, 3.952, 19.123], [1.979, 0.081, 22.822], [8.993, 2.982, 17.394], [7.227, 8.094, 21.051], [4.298, 1.205, 16.726], [2.1, 9.637, 19.304], [0.312, 8.337, 17.901], [2.098, 8.146, 16.767], [3.855, 0.108, 18.659], [7.277, 10.458, 15.416], [7.613, 6.78, 14.912], [3.718, 5.371, 20.859], [5.531, 2.8, 17.394], [8.984, 3.959, 21.343], [8.977, 5.334, 22.811], [5.479, 4.117, 19.154], [9.15, 0.252, 15.116], [8.985, 0.082, 22.82], [5.48, 0.082, 22.823], [5.478, 9.212, 21.35], [3.676, 5.326, 18.662], [3.727, 0.12, 20.867], [5.473, 9.388, 19.289], [0.232, 2.844, 21.061], [3.724, 6.622, 22.444], [1.98, 3.962, 21.347], [0.302, 10.299, 18.624], [0.232, 0.122, 20.863], [0.226, 8.096, 21.054], [5.484, 2.524, 22.87], [1.972, 7.775, 22.874], [9.071, 6.505, 19.052], [5.414, 6.587, 18.695], [1.879, 4.523, 19.205], [3.731, 1.375, 22.45], [7.45, 1.452, 17.159], [6.605, 9.454, 17.059], [2.491, 0.515, 14.464], [1.983, 2.524, 22.877], [5.478, 7.772, 22.872], [7.388, 6.77, 17.047], [7.744, 3.52, 13.572], [7.225, 6.625, 22.439], [1.456, 10.21, 16.736], [7.223, 5.37, 20.855], [3.955, 5.085, 15.163], [8.978, 9.212, 21.347], [0.232, 1.373, 22.451], [4.207, 5.37, 13.23], [7.182, 4.048, 17.165], [5.442, 7.659, 17.033], [7.234, 2.845, 21.056], [8.974, 7.774, 22.871], [2.304, 7.006, 18.923], [10.208, 4.032, 16.191], [1.976, 9.212, 21.347], [3.726, 8.095, 21.06], [5.452, 3.587, 15.1], [3.85, 9.033, 17.262], [1.977, 5.332, 22.821], [8.981, 2.525, 22.877], [8.91, 9.735, 19.192], [0.226, 6.626, 22.444], [10.191, 1.502, 17.817], [2.221, 1.591, 16.248], [1.602, 5.304, 14.53], [2.355, 1.583, 18.261], [5.502, 1.425, 18.924], [6.776, 1.147, 10.982], [1.472, 3.254, 12.801], [7.282, 8.644, 14.603], [0.069, 1.817, 13.703], [0.456, 6.423, 18.92], [2.459, 6.249, 11.653], [0.502, 6.995, 12.421], [2.184, 8.329, 14.749]]}, "structure_after_r2SCAN": {"cell_angstrom": [10.5, 10.5, 28.0], "elements": "O Si O O O Si Si Si Si O O Si O O O O Si O O O O O O Si O Si O O O O O Si O O O O Si O O Si O O Si O Si Si O O O Si Si Si Si O Si Si O Si O O O Si Si O O O O O O O O O O Hf O O O Hf Hf Hf O O O Hf O O O O Hf Hf Hf Hf O Hf Hf O O O O O Hf Hf O O O Hf Hf Hf O O O O O O O Hf O O O O O O O Hf O O Hf Hf Hf O O Hf O O O O Hf O O O O O O Hf O U O O O O Nd O O U O Nd O", "tags": "1001110111111100000110001101011101111010101110000101000111010000011100012222111221212111111121221122212122212222111211122112121221112211221122121111111111111", "positions_angstrom": [[4.52, 0.795, 11.766], [4.524, 10.298, 5.786], [1.972, 4.996, 6.332], [3.209, 10.45, 9.711], [4.682, 5.167, 10.484], [5.444, 1.971, 11.196], [3.104, 3.962, 6.902], [0.466, 5.699, 15.32], [6.234, 7.978, 10.416], [0.619, 8.283, 10.524], [9.82, 6.685, 14.727], [3.029, 0.422, 11.245], [2.071, 1.682, 11.414], [10.111, 4.801, 12.476], [4.598, 0.019, 7.424], [3.506, 0.895, 5.123], [0.924, 6.164, 6.797], [7.426, 4.479, 6.179], [9.435, 8.549, 8.496], [2.788, 3.281, 14.786], [7.281, 9.036, 11.145], [1.912, 10.171, 6.727], [0.801, 6.593, 8.366], [9.848, 1.529, 6.13], [5.692, 6.711, 15.138], [8.482, 4.757, 12.46], [3.828, 8.836, 5.562], [3.691, 6.806, 16.57], [4.62, 3.964, 6.235], [0.465, 9.823, 13.415], [5.092, 7.444, 11.469], [10.392, 7.536, 9.334], [3.237, 8.404, 8.08], [5.549, 3.12, 12.339], [7.88, 6.19, 12.928], [6.449, 1.505, 14.184], [2.086, 9.788, 13.674], [7.57, 10.186, 7.379], [1.115, 6.493, 16.6], [2.565, 8.672, 6.606], [8.811, 0.38, 12.416], [9.697, 3.078, 6.537], [9.977, 0.631, 13.538], [7.917, 4.481, 10.957], [6.343, 3.049, 13.74], [2.15, 1.126, 6.006], [9.974, 0.565, 7.443], [9.91, 5.659, 6.413], [6.497, 2.114, 6.766], [4.676, 4.165, 9.264], [7.138, 0.727, 6.196], [7.918, 10.552, 11.077], [8.919, 4.444, 6.885], [8.658, 4.427, 8.503], [4.135, 9.626, 8.709], [8.176, 5.495, 9.713], [5.45, 8.931, 9.356], [4.102, 6.142, 11.632], [6.092, 4.233, 8.381], [2.684, 9.604, 12.192], [2.488, 2.455, 6.902], [8.942, 10.105, 8.261], [6.124, 3.7, 6.838], [1.508, 7.546, 6.123], [8.492, 1.073, 5.351], [7.006, 6.695, 9.689], [8.82, 0.2, 9.754], [9.482, 6.398, 10.121], [3.309, 4.565, 8.367], [6.03, 0.002, 5.25], [0.724, 1.404, 5.273], [4.737, 2.655, 9.893], [3.881, 3.156, 20.806], [5.631, 4.272, 21.088], [0.385, 5.682, 20.606], [5.625, 5.643, 22.556], [4.01, 4.287, 16.925], [7.207, 0.345, 18.479], [7.356, 5.778, 18.403], [7.384, 1.689, 22.197], [7.382, 0.433, 20.615], [9.046, 4.304, 18.851], [2.13, 0.393, 22.569], [9.104, 3.287, 17.133], [7.379, 8.406, 20.798], [4.316, 1.519, 16.517], [2.256, 9.878, 19.026], [0.412, 8.597, 17.739], [2.23, 8.429, 16.642], [3.997, 0.39, 18.416], [7.421, 10.66, 15.17], [7.74, 7.019, 14.71], [3.87, 5.683, 20.606], [5.665, 3.1, 17.163], [9.135, 4.271, 21.09], [9.128, 5.646, 22.558], [5.623, 4.423, 18.907], [9.298, 0.506, 15.018], [9.137, 0.394, 22.567], [5.632, 0.394, 22.57], [5.629, 9.524, 21.098], [3.807, 5.634, 18.428], [3.878, 0.432, 20.614], [5.624, 9.685, 19.039], [0.384, 3.156, 20.808], [3.875, 6.934, 22.191], [2.132, 4.274, 21.094], [0.45, 10.635, 18.385], [0.383, 0.434, 20.61], [0.378, 8.408, 20.801], [5.635, 2.836, 22.617], [2.124, 8.086, 22.621], [9.167, 6.871, 18.891], [5.561, 6.887, 18.463], [2.001, 4.82, 18.949], [3.883, 1.687, 22.197], [7.558, 1.772, 16.936], [6.744, 9.743, 16.825], [2.701, 0.635, 14.338], [2.134, 2.836, 22.624], [5.63, 8.084, 22.619], [7.548, 7.076, 16.825], [7.848, 3.658, 13.513], [7.377, 6.937, 22.186], [1.505, 10.461, 16.487], [7.374, 5.682, 20.602], [4.076, 5.336, 15.007], [9.13, 9.524, 21.094], [0.384, 1.685, 22.198], [4.314, 5.468, 13.097], [7.309, 4.369, 16.934], [5.578, 7.952, 16.807], [7.386, 3.157, 20.803], [9.125, 8.086, 22.618], [2.41, 7.296, 18.702], [10.326, 4.33, 15.946], [2.128, 9.524, 21.094], [3.877, 8.407, 20.807], [5.557, 3.798, 14.968], [4.003, 9.334, 17.009], [2.128, 5.644, 22.568], [9.133, 2.837, 22.624], [9.056, 10.07, 18.946], [0.378, 6.938, 22.191], [10.289, 1.818, 17.574], [2.294, 1.835, 15.987], [1.744, 5.537, 14.331], [2.368, 1.768, 18.027], [5.621, 1.718, 18.677], [6.863, 1.268, 10.926], [1.593, 3.517, 12.605], [7.426, 8.866, 14.351], [0.285, 2.009, 13.624], [0.537, 6.684, 18.683], [2.488, 6.185, 11.546], [0.622, 7.096, 12.374], [2.271, 8.474, 14.612]]}, "notes_on_the_results": {"known_limit": "Where our DFT code holds a lanthanide's 4f shell in the core, it uses pslibrary's PAW files with an added f projector. That projector was set by agreement with VASP, so a repeat in VASP isn't wholly independent. "}, "run_times": ["melt and quench of 2 cells with the learned potential PET-MAD, 64 runs (157 atoms): 1,991 to 5,179 s each on 4 vCPUs (AMD EPYC, Intel Xeon).", "r²SCAN relaxation in our DFT code, 126 runs (157 atoms): 367 to 2,082 s each on 16 vCPUs (AMD EPYC, Intel Xeon).", "HSE06 single point in our DFT code, 4 runs (157 atoms): 545 to 947 s each on 16 vCPUs (AMD EPYC)."]}